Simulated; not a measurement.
{"formula": "C4H6AgN3O3S", "space_group": "P-1", "property": "electric field gradients and quadrupole couplings", "method": {"name": "r²SCAN+rVV10", "program": "dft", "known_error": "In our tests on 74 crystals, 83 quadrupole couplings of various elements lay typically 10% from the measured ones, and within 25% four times in five, though small ones can be far off."}, "notes": ["The gradients are for atoms at rest. Vzz is the tensor's principal value of largest size. A coupling is the size of eQVzz/h, for the isotope's tabulated quadrupole moment Q (Stone, IAEA, INDC(NDS)-0833, 2021). A site's number counts its element's sites in the structure's order.", "Our tests had no ²H, and no ¹⁴N in a molecule. Where water or a CH₃, NH₃ or NH₄ group turns, a measured coupling is an average, and can be far smaller.", "The remaining notes are on the crystal's structure and ground state.", "r²SCAN+rVV10 puts Cu's and Ag's filled d levels too high, so such a compound's gap is typically 0.6 to 1.1 eV too narrow, and can close."], "caution": "Some of these results are doubtful; see the notes after them.", "values": {"sites": {"Ag": {"Vzz_1e21_V_per_m2": -13.4, "asymmetry": 0.63}, "C1": {"Vzz_1e21_V_per_m2": 1.7, "asymmetry": 0.15}, "C2": {"Vzz_1e21_V_per_m2": -2.75, "asymmetry": 0.42}, "C3": {"Vzz_1e21_V_per_m2": -2.78, "asymmetry": 0.39}, "C4": {"Vzz_1e21_V_per_m2": 1.71, "asymmetry": 0.2}, "O1": {"Vzz_1e21_V_per_m2": 21.0, "asymmetry": 0.87, "isotope": "17O", "quadrupole_coupling_size_MHz": 13.0, "highest_NQR_line_MHz": 3.52}, "O2": {"Vzz_1e21_V_per_m2": 21.4, "asymmetry": 0.77, "isotope": "17O", "quadrupole_coupling_size_MHz": 13.2, "highest_NQR_line_MHz": 3.64}, "O3": {"Vzz_1e21_V_per_m2": 21.8, "asymmetry": 0.82, "isotope": "17O", "quadrupole_coupling_size_MHz": 13.5, "highest_NQR_line_MHz": 3.68}, "N1": {"Vzz_1e21_V_per_m2": -6.37, "asymmetry": 1.0, "isotope": "14N", "quadrupole_coupling_size_MHz": 3.15, "highest_NQR_line_MHz": 3.14}, "N2": {"Vzz_1e21_V_per_m2": -6.35, "asymmetry": 0.98, "isotope": "14N", "quadrupole_coupling_size_MHz": 3.14, "highest_NQR_line_MHz": 3.12}, "N3": {"Vzz_1e21_V_per_m2": -0.38, "asymmetry": 0.65, "Vzz_axis": "at 85° to its shortest bond (to O)", "isotope": "14N", "quadrupole_coupling_size_MHz": 0.186, "highest_NQR_line_MHz": 0.169}, "H1": {"Vzz_1e21_V_per_m2": 2.72, "asymmetry": 0.04, "isotope": "2H", "quadrupole_coupling_size_MHz": 0.188, "highest_NQR_line_MHz": 0.143}, "H2": {"Vzz_1e21_V_per_m2": 2.75, "asymmetry": 0.05, "isotope": "2H", "quadrupole_coupling_size_MHz": 0.19, "highest_NQR_line_MHz": 0.145}, "H3": {"Vzz_1e21_V_per_m2": 2.64, "asymmetry": 0.06, "isotope": "2H", "quadrupole_coupling_size_MHz": 0.183, "highest_NQR_line_MHz": 0.14}, "H4": {"Vzz_1e21_V_per_m2": 2.68, "asymmetry": 0.06, "isotope": "2H", "quadrupole_coupling_size_MHz": 0.185, "highest_NQR_line_MHz": 0.142}, "H5": {"Vzz_1e21_V_per_m2": 2.68, "asymmetry": 0.05, "isotope": "2H", "quadrupole_coupling_size_MHz": 0.185, "highest_NQR_line_MHz": 0.141}, "H6": {"Vzz_1e21_V_per_m2": 2.74, "asymmetry": 0.05, "isotope": "2H", "quadrupole_coupling_size_MHz": 0.189, "highest_NQR_line_MHz": 0.144}, "S": {"Vzz_1e21_V_per_m2": 14.8, "asymmetry": 0.48, "isotope": "33S", "quadrupole_coupling_size_MHz": 24.8, "highest_NQR_line_MHz": 12.9}}}, "structure": {"cell": {"a": 6.699, "b": 7.77, "c": 8.573, "alpha": 99.92, "beta": 97.25, "gamma": 118.45}, "sites": [["Ag", "2i", 0.0277, 0.019, 0.3134], ["C", "2i", 0.2374, 0.6906, 0.7883], ["C", "2i", 0.2421, 0.7303, 0.626], ["C", "2i", 0.2851, 0.7606, 0.355], ["C", "2i", 0.3314, 0.7564, 0.1913], ["O", "2i", 0.1842, 0.3131, 0.9427], ["O", "2i", 0.2284, 0.0628, 0.9785], ["O", "2i", 0.2738, 0.2917, 0.1888], ["N", "2i", 0.1514, 0.8304, 0.5698], ["N", "2i", 0.1773, 0.8489, 0.4165], ["N", "2i", 0.2295, 0.2234, 0.0364], ["H", "2i", 0.0866, 0.6884, 0.8257], ["H", "2i", 0.2318, 0.5483, 0.7883], ["H", "2i", 0.2309, 0.6015, 0.1117], ["H", "2i", 0.2836, 0.8538, 0.1389], ["H", "2i", 0.3959, 0.8123, 0.8773], ["H", "2i", 0.5156, 0.808, 0.1966], ["S", "2i", 0.366, 0.6495, 0.4881]], "relaxed_in": "r²SCAN+rVV10", "starting_structure": "a measured one from the Crystallography Open Database"}, "ground_state": {"method": "r²SCAN+rVV10", "program": "dft", "energy_above_hull_meV_per_atom": 458, "magnetic_order": "none"}, "notes_on_the_results": {"notes": ["By Löwdin's projections, N1's p orbital along the axis of Vzz holds 1.51 electrons, and the two across it 1.16 each on average; N2's p orbital along the axis of Vzz holds 1.50 electrons, and the two across it 1.16 each on average; N3's p orbital along the axis of Vzz holds 1.16 electrons, and the two across it 0.98 each on average. These counts move charge from anions to cations, so they compare only between sites with like neighbours, and to about 0.03 electron. In our tests such counts followed large changes of a gradient, but not always those of about 10%.", "Where the asymmetry is near 1, Vzz's sign and axis say little.", "The remaining notes are on the crystal's structure and ground state.", "Its volume ends 8% smaller than in the measured structure from which it began. The calculation leaves out thermal and zero-point expansion."]}, "run_times": {"this_property": ["r²SCAN+rVV10 single point with electric field gradients (36 atoms, 120 k-points): 20 s on 16 vCPUs (AMD EPYC).", "r²SCAN+rVV10 single point (36 atoms, 120 k-points): 27 s on 16 vCPUs (AMD EPYC).", "Together these used 13 vCPU-minutes."]}}